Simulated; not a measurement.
{"material": "TaPt₃ on c-BN(001)", "family": "contacts to nitride semiconductors", "design": {"semiconductor": "c-BN", "face": "(001)", "contact": "TaPt3"}, "name": "TaPt₃ on c-BN(001)", "semiconductor": "c-BN", "semiconductor_face": "(001)", "contact": "TaPt3", "contact_structure": "relaxed from COD 1523695", "contact_space_group": "P2_1/m", "spin": "none, so any magnetic order is left out", "terminating_element": null, "segregated_element": null, "method": "Periodic cells of alternating semiconductor and contact, each with two interfaces and its own orientation of the contact, which takes the strain. The learned potential PET-MAD chose each cell's endings and arrangement. Our DFT code then relaxed all but the semiconductor's middle in r²SCAN (PAW, 480 eV). A barrier joins r²SCAN's Fermi level to the bulk's HSE06 band edges through the electrostatic potential in that middle, with spin–orbit coupling in the valence edge. It and the interface energy are means of the cell's two interfaces. The interface energy is against the bulk semiconductor and the strained contact, whose strain energy is the learned potential's, at the chemical potentials given, which are in the middle of any range that is left free, and against the pure element for any added atoms. That with no reservoir has each cell at the potentials that favour it least, of those that the two crystals allow. A relaxation has settled once its forces are under 0.12 eV/Å and the next step promises under 0.03 eV, or once they are under 0.35 eV/Å and two steps have gained under 0.03 eV.", "check_against_measurements": {"summary": "This method failed its comparison with measurements on such contacts. Against published electron barriers of 13 contacts on GaN and AlN, it was 1.16 eV off (root mean square), though studies of n-type and p-type layers differ by more than that among themselves. Within one study, the difference between two contacts was 1.00 eV off, which is worse than the 0.42 eV of predicting none. AlGaN₂, BN, most compounds and interface energies are unchecked. That comparison came before the search was made to favour stoichiometric faces, and a rerun of most of its cases was still worse than predicting none. The calculated gaps of GaN and AlN are 3.15 and 5.61 eV, against a measured 3.43 (Liu et al., MRS Proceedings) and 6.02 (Physical Review B 82, 075208, 2010). So these values are this method's, and aren't known to be a real contact's.", "properties": {}}, "notes": ["with one cell, the barrier is that of the arrangement found, and another search could give a different one", "every interface is clean and at 0 K; the search lets the outer 3 to 4 Å of each crystal mix, which for a reactive metal can take up most or all of the contact, as that may be only 11 Å thick", "the search is short and can miss the lowest arrangement, and the barriers have no image lowering or band bending", "the k-mesh is shifted to leave out the zone's centre, so states at a band's very edge aren't sampled; a negative barrier means that the Fermi level lies in the band, and its size is rough", "VASP supplied the band edges' small steps from the k-mesh to the true extrema, and the spin–orbit shift", "in choosing the cells, any more or less N than a stoichiometric face has was priced at whichever end of the semiconductor's range of chemical potentials favours it least"], "electron_barrier_eV": 3.56, "hole_barrier_eV": 2.22, "hse06_band_gap_eV": 5.78, "interface_energy_J_per_m2": 4.4, "interface_energy_with_no_reservoir_J_per_m2": 5.03, "values_are": "means over the cells", "cells_without_a_result": 0, "barrier_standard_error_eV": 0.32, "barrier_standard_error_is": "from the difference between a cell's two interfaces", "chemical_potentials_against_the_elements_eV": {"B": -1.32, "N": -1.32, "Ta": -1.54, "Pt": -0.51}, "cells": [{"contact_face": "(011)", "contact_strains_percent": [5.7, -5.9], "area_angstrom2": 52.2, "formula": "B64N64Pt34Ta14", "electron_barrier_eV": 3.56, "hole_barrier_eV": 2.22, "interface_energy_J_per_m2": 4.4, "rough_electron_barriers_at_the_semiconductors_upper_and_lower_faces_from_the_field_in_its_middle_eV": [3.23, 3.88], "k_mesh": [6, 4, 1], "largest_force_eV_per_angstrom": 0.309, "relaxation_settled": true, "thickest_mixed_layer_angstrom": 0.0, "contact_atoms": 48, "contact_atoms_over_3.6_angstrom_from_the_semiconductors": 34, "structure_from_the_learned_potential": {"lattice_angstrom": [[-5.11, 0.0, 0.0], [-2.555, -10.22, 0.0], [0.778, -2.268, 30.032]], "species": ["Pt", "Pt", "Ta", "Pt", "Ta", "Pt", "Pt", "Pt", "Pt", "Pt", "Pt", "Ta", "Ta", "B", "B", "B", "B", "N", "N", "N", "N", "N", "N", "N", "N", "B", "B", "B", "B", "B", "B", "B", "B", "N", "N", "N", "N", "N", "N", "N", "N", "B", "B", "B", "B", "B", "B", "B", "B", "N", "N", "N", "N", "N", "N", "N", "N", "B", "B", "B", "B", "B", "B", "B", "B", "N", "N", "N", "N", "N", "N", "N", "N", "B", "B", "B", "B", "B", "B", "B", "B", "N", "N", "N", "N", "N", "N", "N", "N", "B", "B", "B", "B", "B", "B", "B", "B", "N", "N", "N", "N", "N", "N", "N", "N", "B", "B", "B", "B", "B", "B", "B", "B", "N", "N", "N", "N", "N", "N", "N", "N", "B", "B", "B", "B", "B", "B", "B", "B", "N", "N", "N", "N", "N", "N", "N", "N", "B", "B", "B", "B", "Ta", "Pt", "Ta", "Pt", "Pt", "Pt", "Ta", "Pt", "Pt", "Pt", "Ta", "Pt", "Pt", "Ta", "Pt", "Ta", "Pt", "Pt", "Pt", "Pt", "Pt", "Pt", "Ta", "Pt", "Ta", "Pt", "Pt", "Pt", "Pt", "Ta", "Pt", "Ta", "Pt", "Pt", "Pt"], "cartesian_positions_angstrom": [[-4.863, -6.647, -11.411], [-4.581, -1.498, -11.337], [-3.831, -4.059, -11.2], [-5.817, -9.35, -11.182], [-2.469, -7.33, -10.15], [-6.442, -4.887, -10.062], [-2.636, -9.909, -9.184], [-5.03, -7.864, -9.053], [-3.823, -5.35, -8.956], [-1.267, -2.322, -8.937], [-3.846, -2.37, -8.882], [-2.601, -0.066, -8.094], [-1.399, -5.206, -7.451], [-5.125, -2.522, -7.194], [-2.562, -2.534, -7.185], [-2.595, -10.135, -7.095], [-5.104, -7.714, -7.066], [-5.12, -1.257, -6.338], [-5.17, -3.768, -6.361], [-2.514, -3.769, -6.342], [-5.141, -6.457, -6.32], [-5.117, -8.95, -6.313], [-2.559, -1.289, -6.316], [-2.5, -6.334, -6.303], [-2.554, -9.021, -6.229], [-3.792, -6.377, -5.486], [-3.841, -3.855, -5.485], [-6.407, -8.966, -5.408], [-3.813, -8.938, -5.406], [-3.823, -1.269, -5.403], [-1.296, -1.261, -5.397], [-6.4, -6.433, -5.366], [-1.273, -3.782, -5.378], [-3.827, -5.104, -4.553], [-3.842, -2.561, -4.528], [-3.826, -7.658, -4.515], [-3.832, -0.015, -4.492], [-1.293, -0.003, -4.498], [-1.279, -2.535, -4.487], [-6.383, -5.101, -4.499], [-6.394, -7.691, -4.489], [-5.115, -10.223, -3.597], [-5.103, -7.667, -3.61], [-5.106, -5.108, -3.623], [-2.56, -10.222, -3.6], [-2.561, -7.669, -3.603], [-2.555, -5.107, -3.616], [-2.563, -2.551, -3.603], [-5.106, -2.551, -3.601], [-5.11, -8.942, -2.71], [-5.11, -6.387, -2.71], [-5.11, -3.832, -2.71], [-2.555, -8.942, -2.71], [-2.555, -6.387, -2.71], [-2.555, -3.832, -2.71], [-2.555, -1.278, -2.71], [-5.11, -1.278, -2.71], [-1.278, -1.278, -1.807], [-3.832, -8.942, -1.807], [-3.832, -6.387, -1.807], [-3.832, -1.278, -1.807], [-6.387, -8.942, -1.807], [-6.387, -6.387, -1.807], [-1.278, -3.832, -1.807], [-3.832, -3.832, -1.807], [-1.278, 0.0, -0.903], [-3.832, -7.665, -0.903], [-3.832, -5.11, -0.903], [-3.832, 0.0, -0.903], [-6.387, -7.665, -0.903], [-6.387, -5.11, -0.903], [-1.278, -2.555, -0.903], [-3.832, -2.555, -0.903], [-5.11, -2.555, 0.0], [0.0, 0.0, 0.0], [-2.555, -7.665, 0.0], [-2.555, -2.555, 0.0], [-2.555, 0.0, 0.0], [-5.11, -7.665, 0.0], [-5.11, -5.11, 0.0], [-2.555, -5.11, 0.0], [-5.11, -1.278, 0.903], [-2.555, -8.942, 0.903], [-2.555, -6.387, 0.903], [-2.555, -1.278, 0.903], [-5.11, -8.942, 0.903], [-5.11, -6.387, 0.903], [-5.11, -3.832, 0.903], [-2.555, -3.832, 0.903], [-3.832, -3.832, 1.807], [-3.832, -1.278, 1.807], [-6.387, -8.942, 1.807], [-1.278, -3.832, 1.807], [-1.278, -1.278, 1.807], [-3.832, -8.942, 1.807], [-3.832, -6.387, 1.807], [-6.387, -6.387, 1.807], [-3.832, -2.555, 2.71], [-3.832, 0.0, 2.71], [-6.387, -7.665, 2.71], [-1.278, -2.555, 2.71], [-1.278, 0.0, 2.71], [-3.832, -7.665, 2.71], [-3.832, -5.11, 2.71], [-6.387, -5.11, 2.71], [-2.55, -5.104, 3.619], [-2.542, -2.559, 3.602], [-2.551, 0.007, 3.589], [-5.11, -5.104, 3.61], [-5.117, -2.551, 3.603], [-0.009, 0.002, 3.604], [-2.558, -7.666, 3.607], [-5.107, -7.672, 3.604], [-2.543, -1.27, 4.472], [-5.109, -6.392, 4.498], [-5.121, -1.277, 4.493], [-5.118, -8.962, 4.508], [-2.55, -6.391, 4.522], [-2.568, -8.948, 4.522], [-5.101, -3.81, 4.536], [-2.531, -3.817, 4.542], [-3.815, -1.263, 5.334], [-3.824, -6.407, 5.396], [-6.386, -6.41, 5.406], [-1.298, -1.274, 5.405], [-6.408, -8.958, 5.42], [-3.849, -8.969, 5.424], [-3.812, -3.796, 5.438], [-1.254, -3.792, 5.475], [-3.807, -0.038, 6.275], [-3.791, -2.489, 6.284], [-3.918, -7.687, 6.292], [-3.824, -5.102, 6.3], [-6.258, -5.11, 6.305], [-6.388, -7.674, 6.313], [-1.311, -0.027, 6.36], [-1.314, -2.502, 6.403], [-5.037, -5.229, 7.067], [-5.163, -7.666, 7.163], [-2.606, -0.094, 7.194], [-2.62, -2.384, 7.227], [-5.004, -1.262, 7.54], [-2.434, -5.394, 7.894], [-2.702, -7.888, 7.982], [-4.841, -6.104, 8.872], [-5.488, -8.828, 8.895], [-3.515, -3.438, 9.134], [-2.444, -1.125, 9.336], [-3.111, -9.347, 10.162], [-5.154, -1.734, 10.302], [-2.042, -6.78, 10.313], [-6.216, -4.215, 10.342], [-5.771, -9.978, 11.522], [-3.772, -4.972, 11.393], [-4.669, -7.512, 11.524], [-2.509, -2.386, 11.68], [-0.735, -0.428, 12.706], [-2.25, -8.121, 12.707], [-6.298, -5.521, 12.691], [-5.147, -3.04, 12.784], [-3.45, -1.111, 13.921], [-4.888, -8.827, 13.92], [-3.802, -6.246, 13.879], [-2.755, -3.733, 14.028], [-1.025, -1.824, 15.125], [-6.506, -6.917, 15.122], [-7.497, -9.461, 15.172], [-5.374, -4.436, 15.173], [-3.541, -2.446, 16.333], [-4.047, -7.56, 16.282], [-5.0, -10.171, 16.402], [-2.801, -5.048, 16.395], [-1.097, -3.148, 17.471], [-5.076, -0.651, 17.638], [-6.624, -8.206, 17.535], [-5.546, -5.672, 17.716]]}, "structure_relaxed_in_r2scan": {"lattice_angstrom": [[-5.11, 0.0, 0.0], [-2.555, -10.22, 0.0], [0.866, -2.189, 30.023]], "species": ["Pt", "Pt", "Ta", "Pt", "Ta", "Pt", "Pt", "Pt", "Pt", "Pt", "Pt", "Ta", "Ta", "B", "B", "B", "B", "N", "N", "N", "N", "N", "N", "N", "N", "B", "B", "B", "B", "B", "B", "B", "B", "N", "N", "N", "N", "N", "N", "N", "N", "B", "B", "B", "B", "B", "B", "B", "B", "N", "N", "N", "N", "N", "N", "N", "N", "B", "B", "B", "B", "B", "B", "B", "B", "N", "N", "N", "N", "N", "N", "N", "N", "B", "B", "B", "B", "B", "B", "B", "B", "N", "N", "N", "N", "N", "N", "N", "N", "B", "B", "B", "B", "B", "B", "B", "B", "N", "N", "N", "N", "N", "N", "N", "N", "B", "B", "B", "B", "B", "B", "B", "B", "N", "N", "N", "N", "N", "N", "N", "N", "B", "B", "B", "B", "B", "B", "B", "B", "N", "N", "N", "N", "N", "N", "N", "N", "B", "B", "B", "B", "Ta", "Pt", "Ta", "Pt", "Pt", "Pt", "Ta", "Pt", "Pt", "Pt", "Ta", "Pt", "Pt", "Ta", "Pt", "Ta", "Pt", "Pt", "Pt", "Pt", "Pt", "Pt", "Ta", "Pt", "Ta", "Pt", "Pt", "Pt", "Pt", "Ta", "Pt", "Ta", "Pt", "Pt", "Pt"], "cartesian_positions_angstrom": [[-4.887, -6.702, -11.437], [-4.577, -1.58, -11.348], [-3.842, -4.105, -11.209], [-5.91, -9.417, -11.239], [-2.52, -7.417, -10.148], [-6.464, -4.984, -10.066], [-2.627, -9.974, -9.149], [-5.128, -7.936, -9.083], [-3.838, -5.418, -9.001], [-1.268, -2.475, -8.917], [-3.831, -2.391, -8.89], [-2.54, -0.095, -8.091], [-1.402, -5.202, -7.442], [-5.106, -2.538, -7.195], [-2.579, -2.533, -7.165], [-2.642, -10.133, -7.07], [-5.129, -7.715, -7.09], [-5.113, -1.259, -6.344], [-5.162, -3.77, -6.345], [-2.525, -3.771, -6.334], [-5.133, -6.452, -6.339], [-5.104, -8.946, -6.335], [-2.547, -1.303, -6.307], [-2.5, -6.325, -6.318], [-2.55, -9.0, -6.258], [-3.792, -6.369, -5.495], [-3.841, -3.864, -5.479], [-6.406, -8.965, -5.429], [-3.809, -8.94, -5.43], [-3.821, -1.271, -5.409], [-1.294, -1.261, -5.398], [-6.385, -6.43, -5.381], [-1.276, -3.77, -5.385], [-3.831, -5.106, -4.549], [-3.838, -2.564, -4.527], [-3.826, -7.657, -4.532], [-3.818, -0.014, -4.503], [-1.286, -0.006, -4.504], [-1.278, -2.534, -4.491], [-6.374, -5.096, -4.505], [-6.386, -7.681, -4.5], [-5.108, -10.223, -3.608], [-5.098, -7.667, -3.618], [-5.102, -5.107, -3.618], [-2.553, -10.22, -3.614], [-2.558, -7.67, -3.618], [-2.553, -5.105, -3.62], [-2.559, -2.553, -3.606], [-5.109, -2.553, -3.607], [-5.11, -8.942, -2.71], [-5.11, -6.387, -2.71], [-5.11, -3.832, -2.71], [-2.555, -8.942, -2.71], [-2.555, -6.387, -2.71], [-2.555, -3.832, -2.71], [-2.555, -1.278, -2.71], [-5.11, -1.278, -2.71], [-1.278, -1.278, -1.807], [-3.832, -8.942, -1.807], [-3.832, -6.387, -1.807], [-3.832, -1.278, -1.807], [-6.387, -8.942, -1.807], [-6.387, -6.387, -1.807], [-1.278, -3.832, -1.807], [-3.832, -3.832, -1.807], [-1.278, 0.0, -0.903], [-3.832, -7.665, -0.903], [-3.832, -5.11, -0.903], [-3.832, 0.0, -0.903], [-6.387, -7.665, -0.903], [-6.387, -5.11, -0.903], [-1.278, -2.555, -0.903], [-3.832, -2.555, -0.903], [-5.11, -2.555, 0.0], [0.0, 0.0, 0.0], [-2.555, -7.665, 0.0], [-2.555, -2.555, 0.0], [-2.555, 0.0, 0.0], [-5.11, -7.665, 0.0], [-5.11, -5.11, 0.0], [-2.555, -5.11, 0.0], [-5.11, -1.278, 0.903], [-2.555, -8.942, 0.903], [-2.555, -6.387, 0.903], [-2.555, -1.278, 0.903], [-5.11, -8.942, 0.903], [-5.11, -6.387, 0.903], [-5.11, -3.832, 0.903], [-2.555, -3.832, 0.903], [-3.832, -3.832, 1.807], [-3.832, -1.278, 1.807], [-6.387, -8.942, 1.807], [-1.278, -3.832, 1.807], [-1.278, -1.278, 1.807], [-3.832, -8.942, 1.807], [-3.832, -6.387, 1.807], [-6.387, -6.387, 1.807], [-3.832, -2.555, 2.71], [-3.832, 0.0, 2.71], [-6.387, -7.665, 2.71], [-1.278, -2.555, 2.71], [-1.278, 0.0, 2.71], [-3.832, -7.665, 2.71], [-3.832, -5.11, 2.71], [-6.387, -5.11, 2.71], [-2.551, -5.102, 3.625], [-2.549, -2.557, 3.603], [-2.555, 0.008, 3.595], [-5.109, -5.102, 3.616], [-5.112, -2.554, 3.616], [-0.008, -0.001, 3.611], [-2.555, -7.672, 3.616], [-5.112, -7.671, 3.611], [-2.549, -1.273, 4.471], [-5.108, -6.387, 4.499], [-5.123, -1.276, 4.508], [-5.122, -8.958, 4.512], [-2.551, -6.388, 4.523], [-2.57, -8.952, 4.524], [-5.1, -3.816, 4.537], [-2.538, -3.816, 4.535], [-3.813, -1.269, 5.345], [-3.825, -6.404, 5.405], [-6.388, -6.411, 5.414], [-1.314, -1.27, 5.414], [-6.417, -8.961, 5.43], [-3.845, -8.97, 5.438], [-3.816, -3.799, 5.443], [-1.253, -3.794, 5.477], [-3.811, -0.032, 6.283], [-3.799, -2.497, 6.298], [-3.918, -7.684, 6.296], [-3.823, -5.102, 6.296], [-6.265, -5.109, 6.316], [-6.398, -7.672, 6.312], [-1.328, -0.022, 6.362], [-1.32, -2.501, 6.401], [-5.032, -5.237, 7.047], [-5.166, -7.668, 7.154], [-2.61, -0.081, 7.186], [-2.62, -2.423, 7.226], [-5.015, -1.257, 7.568], [-2.442, -5.37, 7.894], [-2.695, -7.858, 7.977], [-4.831, -6.106, 8.86], [-5.484, -8.826, 8.897], [-3.524, -3.412, 9.136], [-2.396, -1.152, 9.341], [-3.106, -9.36, 10.191], [-5.164, -1.758, 10.297], [-2.032, -6.795, 10.316], [-6.226, -4.234, 10.332], [-5.771, -10.003, 11.492], [-3.781, -4.995, 11.384], [-4.636, -7.536, 11.514], [-2.468, -2.4, 11.693], [-0.729, -0.459, 12.696], [-2.234, -8.14, 12.716], [-6.258, -5.526, 12.692], [-5.12, -3.043, 12.791], [-3.436, -1.114, 13.9], [-4.858, -8.85, 13.9], [-3.793, -6.244, 13.866], [-2.717, -3.719, 14.008], [-1.023, -1.803, 15.119], [-6.459, -6.91, 15.107], [-7.454, -9.442, 15.16], [-5.342, -4.419, 15.161], [-3.535, -2.442, 16.291], [-4.019, -7.559, 16.257], [-4.991, -10.175, 16.417], [-2.742, -5.049, 16.359], [-1.055, -3.131, 17.455], [-5.048, -0.639, 17.624], [-6.56, -8.155, 17.516], [-5.465, -5.651, 17.693]]}}], "notes_on_the_results": {"notes": ["the search could add or remove atoms at the chemical potentials given, as if from a reservoir, and the interface energy includes what that gained; had the two crystals been their only source, with pure elements left over, the same cells would give 5.03 J/m², or less if those elements reacted in turn"]}, "run_times": ["structure search with the learned potential PET-MAD (176 atoms): 1,203 s on 16 vCPUs (AMD EPYC).", "r²SCAN relaxation in our DFT code (176 atoms): 449 s on 16 vCPUs (Intel Xeon).", "r²SCAN single point in our DFT code (176 atoms): 1,043 s on 16 vCPUs (Intel Xeon)."]}